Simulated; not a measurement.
{"formula": "LiAgPu2Se4", "space_group": "P2/m", "property": "effective masses", "method": {"name": "r²SCAN without spin–orbit coupling or phonons, as the bare bands' conductivity masses, averaged over each edge's carriers at 300 K", "program": "The DFT code and BoltzTraP2 26.3.1", "known_error": "We have no test on magnets or on bands as narrow as its electrons', whose masses depend strongly on the functional, and whose real carriers often hop as small polarons."}, "notes": ["A carrier's mass is the harmonic mean over directions.", "The distance to the next band is the least at one k-point, among the states within 0.1 eV of the edge.", "A density-of-states mass is that of one band with both spins which would hold as many carriers.", "The moments are held in their order, which a real crystal may have lost at 300 K. Another order, even of nearly the same energy, can halve or double a heavy mass.", "In reality an actinide's 5f bands are much changed by spin–orbit coupling and by correlation, which are left out, so the figures for any edge that is made of them are only a rough guide.", "Coordinates of k are in the reciprocal axes of the conventional cell.", "The remaining notes are on the crystal's structure and ground state.", "A partly filled 5f shell has several states in r²SCAN, and a calculation can end in one that is up to 0.1 eV per atom above the lowest, with another gap and another ranking of the magnetic orders.", "r²SCAN puts the filled 5f levels of plutonium too high and the empty ones too low, so the real gap may be much wider than r²SCAN's.", "The ground state's two gaps alone don't show whether spin–orbit coupling has inverted the bands.", "r²SCAN can choose the wrong magnetic order, or give one to a crystal that really has none."], "caution": "Some of these results are doubtful; see the notes after them.", "structure": {"cell": {"a": 6.832, "b": 4.239, "c": 7.31, "beta": 111.07}, "sites": [["Li", "1a", 0, 0, 0], ["Ag", "1f", 0, 0.5, 0.5], ["Pu", "1e", 0.5, 0.5, 0], ["Pu", "1g", 0.5, 0, 0.5], ["Se", "2m", 0.2462, 0, 0.7524], ["Se", "2n", 0.2484, 0.5, 0.2459]], "relaxed_in": "r²SCAN", "starting_structure": "a calculated one from the Alexandria database"}, "values": {"electron_mass_mₑ": 11, "electron_masses_by_direction_mₑ": {"along b": 6.2, "at 6° from the normal to the ab plane": 14, "at 6° from a": 35}, "electron_density_of_states_mass_mₑ": 11, "effective_density_of_conduction_states_at_300_K_per_cm3": 9.2e+20, "conduction_bottom_at": "zone-boundary point k = (0, 0.5, 0.5)", "distance_to_the_next_conduction_band_of_its_spin_eV": 0.0, "distance_to_the_conduction_bottom_of_the_other_spin_eV": 1.41, "hole_mass_mₑ": 0.42, "hole_masses_by_direction_mₑ": {"along b": 0.2, "along [101]": 0.49, "at 5° from [10−1]": 17}, "hole_density_of_states_mass_mₑ": 0.66, "effective_density_of_valence_states_at_300_K_per_cm3": 1.3e+19, "valence_top_at": "zone-boundary point k = (0.5, 0, 0)", "distance_to_the_next_valence_band_of_its_spin_eV": 0.21, "distance_to_the_valence_top_of_the_other_spin_eV": 0.83}, "ground_state": {"method": "r²SCAN", "program": "dft", "energy_above_hull_meV_per_atom": 14, "magnetic_order": "ferromagnetic", "kind_of_order_is_decided_in_this_method": false}, "notes_on_the_results": {"notes": ["HSE06 puts the conduction bottom at Γ, so the electrons' masses may differ from these.", "The gap of these bands, 0.41 eV, is well under HSE06's, 1.64, so a light band's mass is probably too light.", "The remaining notes are on the crystal's structure and ground state.", "The ground state's moments on plutonium are the spins alone, without the orbital moments that spin–orbit coupling brings. The real moments on plutonium, and their order, may be quite different, or they may vanish.", "The magnetic order is undecided, since the states that were compared may fill their orbitals differently."]}, "run_times": {"this_property": ["r²SCAN single point with band energies, 6 runs (8 atoms, 200 k-points, spin-polarised): from 2.8 min (bands at 78 k-points) to 4.8 min (bands at 256 k-points) on 16 vCPUs (Intel Xeon), summing to 22 min.", "BoltzTraP2, band interpolation and Boltzmann transport (8 atoms, 8 bands, 587 irreducible k-points): 8 s on 4 vCPUs (Intel Xeon).", "Together these used 5.9 vCPU-hours."]}}